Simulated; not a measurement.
{"formula": "K2In3", "space_group": "I4/mmm", "property": "band gap", "method": {"name": "HSE06, without phonons or spin–orbit coupling, but for the values that name the coupling", "program": "dft", "known_error": "In our tests on 27 semiconductors to which it gave under 1 eV, HSE06 missed the measured gap by 0.2 eV on average."}, "notes": ["HSE06's band edges were sought on its k-mesh, at points where the ground state's bands lie at or near their edges, and where its own levels pointed to a narrower gap. So a place that symmetry doesn't fix is usually taken from those bands, and is only rough.", "Coordinates of k are in the reciprocal axes of the conventional cell."], "structure": {"cell": {"a": 6.847, "c": 15.277}, "sites": [["K", "4d", 0, 0.5, 0.25], ["K", "4e", 0, 0, 0.3913], ["In", "4e", 0, 0, 0.1532], ["In", "8i", 0.2964, 0, 0]], "relaxed_in": "r²SCAN", "starting_structure": "a calculated one from the Alexandria database"}, "values": {"band_gap_eV": 0.48, "gap_type": "indirect", "valence_top_at": "near k = (0.31, 0.31, 0)", "conduction_bottom_at": "near k = (0.58, 0.42, 0)", "least_direct_gap_eV": 0.71, "least_direct_gap_at": "near k = (0.58, 0.42, 0)", "band_gap_with_spin_orbit_eV": 0.49}, "ground_state": {"method": "r²SCAN", "program": "dft", "energy_above_hull_meV_per_atom": 1, "band_gap_eV": 0.39, "magnetic_order": "none"}, "notes_on_the_results": {"notes": ["At their nearest, the two edges' k-points lie 0.27 Å⁻¹ apart.", "The gap with spin–orbit coupling is HSE06's, plus the 0.01 eV that the coupling adds to the gap in r²SCAN on this structure."]}, "run_times": {"this_property": ["HSE06 single point with band energies (10 atoms, 75 k-points, bands at 7 k-points): 31 s on 16 vCPUs (AMD EPYC).", "r²SCAN+SOC single point with band energies (10 atoms, 75 k-points, with a search for the band edges over many further k-points): 12 s on 16 vCPUs (AMD EPYC).", "Together these used 11 vCPU-minutes.", "Of these, the runs added for a study of the band edges with spin–orbit coupling (methods run: r²SCAN+SOC) used 3.2 vCPU-minutes.", "A calculation may also rest on runs that weren't added for it."]}}